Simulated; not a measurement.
{"formula": "TlAg3Br6Cl2", "space_group": "C2/m", "property": "band gap", "method": {"name": "HSE06, without phonons or spin–orbit coupling", "program": "dft", "known_error": "In our tests HSE06 closed several narrow gaps, of up to 0.3 eV, and an optical one of 0.75 eV. A zero can also be false where the real crystal has a lower symmetry."}, "notes": ["The calculation keeps the crystal's symmetry, so it could miss a gap that needs orbitals or charges to order, or atoms to pair."], "caution": "The crystal's structure or ground state is in some doubt; see the notes after the results.", "values": {"band_gap_eV": 0.0, "band_gap_with_spin_orbit_eV": null}, "structure": {"cell": {"a": 13.386, "b": 7.858, "c": 6.163, "beta": 96.08}, "sites": [["Tl", "2a", 0, 0, 0], ["Ag", "2d", 0, 0.5, 0.5], ["Ag", "4e", 0.25, 0.25, 0], ["Br", "4i", 0.1583, 0, 0.748], ["Br", "8j", 0.0984, 0.253, 0.2534], ["Cl", "4i", 0.3456, 0, 0.2571]], "relaxed_in": "r²SCAN+rVV10", "starting_structure": "a calculated one from the Alexandria database"}, "ground_state": {"method": "r²SCAN+rVV10", "program": "dft", "energy_above_hull_meV_per_atom": 35, "band_gap_eV": 0.0, "band_gap_with_spin_orbit_eV": 0.0, "magnetic_order": "none"}, "notes_on_the_results": {"notes": ["HSE06 with spin–orbit coupling wasn't run, since so plain a metal would have no gap with it either.", "The remaining notes are on the crystal's structure and ground state.", "By the formula's charges, there are holes on its Ag or its anions, which r²SCAN+rVV10 may spread too far. So the real crystal may have moments or a gap, as most other salts with such holes do in our calculations."]}, "run_times": {"this_property": ["HSE06 single point with band energies (12 atoms, 50 k-points, bands at 14 k-points): 66 s on 16 vCPUs (Intel Xeon).", "HSE06 single point (12 atoms, 50 k-points): 29 s on 16 vCPUs (Intel Xeon).", "Together these used 25 vCPU-minutes."]}}